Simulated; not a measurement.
{"formula": "Y2Cu2Ge3", "space_group": "Cmcm", "property": "electric field gradients and quadrupole couplings", "method": {"name": "r²SCAN", "program": "dft", "known_error": "In our tests on 74 crystals, 83 quadrupole couplings of various elements lay typically 10% from the measured ones, and within 25% four times in five, though small ones can be far off."}, "notes": ["The gradients are for atoms at rest. Vzz is the tensor's principal value of largest size. A coupling is the size of eQVzz/h, for the isotope's tabulated quadrupole moment Q (Stone, IAEA, INDC(NDS)-0833, 2021). A site's number counts its element's sites in the structure's order."], "caution": "Some of these results are doubtful; see the notes after them.", "values": {"sites": {"Y1": {"Vzz_1e21_V_per_m2": -3.14, "asymmetry": 0.14}, "Y2": {"Vzz_1e21_V_per_m2": 3.05, "asymmetry": 0.45}, "Cu": {"Vzz_1e21_V_per_m2": -1.72, "asymmetry": 0.6, "Vzz_axis": "towards a neighbouring Cu", "isotope": "63Cu", "quadrupole_coupling_size_MHz": 9.17, "highest_NQR_line_MHz": 4.85}, "Ge1": {"Vzz_1e21_V_per_m2": 6.06, "asymmetry": 0.64, "isotope": "73Ge", "quadrupole_coupling_size_MHz": 28.7, "highest_NQR_line_MHz": 4.62}, "Ge2": {"Vzz_1e21_V_per_m2": -9.15, "asymmetry": 0.32, "isotope": "73Ge", "quadrupole_coupling_size_MHz": 43.4, "highest_NQR_line_MHz": 7.17}}}, "structure": {"cell": {"a": 4.23, "b": 17.967, "c": 6.691}, "sites": [["Y", "4c", 0, 0.0516, 0.25], ["Y", "4c", 0, 0.8423, 0.25], ["Cu", "8f", 0, 0.3076, 0.5615], ["Ge", "4c", 0, 0.2223, 0.25], ["Ge", "8f", 0, 0.4351, 0.0618]], "relaxed_in": "r²SCAN", "starting_structure": "a calculated one from the Alexandria database"}, "ground_state": {"method": "r²SCAN", "program": "dft", "energy_above_hull_meV_per_atom": 12, "magnetic_order": "none"}, "notes_on_the_results": {"notes": ["By Löwdin's projections, Cu's d orbitals hold 9.72 electrons, and dxy + dx²−y² − (dxz + dyz)/2 − dz² is 0.00, with z along the axis of Vzz. These counts move charge from anions to cations, so they compare only between sites with like neighbours, and to about 0.03 electron. A positive imbalance makes Vzz more positive, but uneven p orbitals, which aren't counted, often outweigh it.", "At Y1, Y2, Ge1 and Ge2, a coarser mesh of k-points may change the gradient by up to a quarter, or by 0.04 × 10²¹ V/m² where it is small."]}, "run_times": {"this_property": ["r²SCAN single point with electric field gradients, 2 runs (14 atoms): 15 s (360 k-points) and 17 s (750 k-points) on 16 vCPUs (AMD EPYC).", "r²SCAN single point (14 atoms, 360 k-points): 20 s on 16 vCPUs (AMD EPYC).", "Together these used 14 vCPU-minutes."]}}